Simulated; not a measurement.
{"formula": "LaAs3O9", "space_group": "C222_1", "property": "electronic permittivity and Born charges", "method": {"name": "HSE06 perturbation theory, with the ions held, on the structure from r²SCAN", "program": "dft", "known_error": "In our tests of HSE06 on 19 crystals without moments, the electronic permittivity was typically 2% from the measured one, and at worst 35% too low."}, "notes": ["The indices and the reflectance, at normal incidence, hold well below the gap and above the vibrations, and the polarisability is by Clausius and Mossotti's relation. A single permittivity is a mean over directions, and the single index and the reflectance follow from the mean electronic permittivity. The principal indices are listed lowest first, and the birefringence is their spread.", "Tensors have x along a and y in the plane of a and b, and a Born tensor is that of the atom at its site's listed position, with a row for each direction of the field. An element's sites are numbered in the structure's order.", "The structure's stability wasn't tested in HSE06.", "The remaining notes are on the crystal's structure and ground state.", "The gap in r²SCAN is typically 20 to 30% too narrow, by our tests."], "caution": "Some of these results are doubtful; see the notes after them.", "values": {"electronic_permittivity": 2.87, "refractive_index": 1.69, "principal_refractive_indices": [1.65, 1.707, 1.722], "birefringence": 0.072, "reflectance_below_the_gap": 0.066, "electronic_polarisability_Å3_per_formula_unit": 18.5, "electronic_permittivity_tensor": [[2.97, 0, 0], [0, 2.91, 0], [0, 0, 2.72]], "born_charges_e": [{"site": "La", "mean": 4.59, "tensor": [[4.95, 0, 0], [0, 4.83, 0.54], [0, -0.07, 4.0]]}, {"site": "As1", "mean": 3.67, "tensor": [[4.22, 0, 0], [0, 3.66, 0.49], [0, -0.6, 3.13]]}, {"site": "As2", "mean": 3.62, "tensor": [[3.54, -0.04, -0.11], [-0.34, 3.73, 0.58], [0.12, -0.41, 3.57]]}, {"site": "O1", "mean": -1.74, "tensor": [[-0.91, 0, 0.03], [0, -1.16, 0], [-0.2, 0, -3.16]]}, {"site": "O2", "mean": -1.71, "tensor": [[-1.27, 0.42, 0.04], [0.51, -2.87, -0.13], [0.07, -0.3, -0.99]]}, {"site": "O3", "mean": -1.74, "tensor": [[-2.25, -1.05, 0.17], [-1.12, -1.93, 0.12], [0.32, 0.27, -1.03]]}, {"site": "O4", "mean": -1.8, "tensor": [[-1.87, 0.02, 0.34], [0.03, -1.07, 0.01], [0.35, -0.09, -2.45]]}, {"site": "O5", "mean": -1.63, "tensor": [[-2.27, -0.77, -0.18], [-0.61, -1.53, -0.11], [-0.36, -0.18, -1.09]]}]}, "structure": {"cell": {"a": 9.034, "b": 11.713, "c": 7.653}, "sites": [["La", "4a", 0.1201, 0, 0], ["As", "4a", 0.7478, 0, 0], ["As", "8c", 0.0188, 0.3241, 0.4561], ["O", "4b", 0, 0.3879, 0.25], ["O", "8c", 0.0097, 0.1868, 0.0471], ["O", "8c", 0.1339, 0.3874, 0.9391], ["O", "8c", 0.1485, 0.025, 0.6742], ["O", "8c", 0.1716, 0.3733, 0.5411]], "relaxed_in": "r²SCAN", "starting_structure": "a guess, made by putting other elements into another crystal's structure, and relaxing or resizing it with learned potentials"}, "ground_state": {"method": "r²SCAN", "program": "dft", "energy_above_hull_meV_per_atom": 31, "magnetic_order": "none"}, "notes_on_the_results": {"notes": ["Those differ slightly, which adds to the error of any difference between the runs, and can by itself fail a check.", "The field's k-mesh was a little too coarse. So HSE06's response is corrected by two thirds of the change that r²SCAN shows from that mesh to a converged one, since HSE06's electronic permittivity changed by about that share in our tests. Uncorrected, the mean electronic permittivity is 2.86.", "The remaining notes are on the crystal's structure and ground state.", "Learned potentials relaxed some other structures of this formula and put them higher, and DFT didn't calculate them, so one may still be lower."]}, "run_times": {"this_property": ["HSE06 single point (26 atoms, 8 k-points): 46 s on 16 vCPUs (Intel Xeon).", "HSE06 DFPT permittivity and Born charges with their ground state (26 atoms, 8 k-points): 18 min on 16 vCPUs (Intel Xeon).", "r²SCAN DFPT permittivity and Born charges with their ground state (26 atoms, 8 k-points): 2.1 min on 16 vCPUs (Intel Xeon).", "r²SCAN DFPT permittivity and Born charges with their ground state (26 atoms, 3×3×3 k-mesh, further k-points of its own for the field's response): 25 s on 16 vCPUs (AMD EPYC).", "Together these used 5.6 vCPU-hours."]}}